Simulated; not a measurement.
{"formula": "BaCdNiF6", "space_group": "P-31c", "property": "band gap", "method": {"name": "HSE06, without phonons or spin–orbit coupling", "program": "dft", "known_error": "In our tests on 44 magnetic insulators of 3d metals, HSE06 missed the measured gap, mostly an edge of absorption, by 0.7 eV on average, and was usually too wide."}, "notes": ["The least direct gap is taken within one spin.", "HSE06's band edges were sought on its k-mesh, at points where the ground state's bands lie at or near their edges, and where its own levels pointed to a narrower gap. So a place that symmetry doesn't fix is usually taken from those bands, and is only rough.", "Excitations within a partly filled d shell can absorb light far below this gap.", "Coordinates of k are in the reciprocal axes of the conventional cell.", "The remaining notes are on the crystal's structure and ground state.", "r²SCAN+U can choose the wrong magnetic order, or give one to a crystal that really has none."], "caution": "The crystal's structure or ground state is in some doubt; see the notes after the results.", "structure": {"cell": {"a": 5.6, "c": 11.032}, "sites": [["Ba", "2b", 0, 0, 0], ["Cd", "2c", "1/3", "2/3", 0.25], ["Ni", "2d", "2/3", "1/3", 0.25], ["F", "12i", 0.0285, 0.3815, 0.6456]], "relaxed_in": "r²SCAN+U (U = 2.4 eV on Ni)", "starting_structure": "a calculated one from the Alexandria database"}, "values": {"band_gap_eV": 5.55, "gap_type": "between opposite spins", "valence_top_at": "near k = (0.58, −0.25, 0.42)", "conduction_bottom_at": "Γ", "least_direct_gap_eV": 5.61, "least_direct_gap_at": "Γ", "sizes_of_the_largest_moments_within_atomic_spheres_μB": {"Ni": 1.76}}, "ground_state": {"method": "r²SCAN+U", "program": "dft", "energy_above_hull_meV_per_atom": 51, "band_gap_eV": 4.63, "magnetic_order": "ferromagnetic", "kind_of_order_is_decided_in_this_method": false}, "notes_on_the_results": {"notes": ["The valence top is in the minority spin, and the conduction bottom in the other.", "The remaining notes are on the crystal's structure and ground state.", "The magnetic order is undecided, since the lowest states are too close to rank with confidence."]}, "run_times": {"this_property": ["HSE06 single point with band energies (18 atoms, 32 k-points, bands at 1 k-point, spin-polarised): 68 s on 16 vCPUs (Intel Xeon)."]}}